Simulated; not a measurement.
{"formula": "TaPd9Sb2", "space_group": "P4/mmm", "property": "optical response and colour of a metal", "method": {"name": "r²SCAN", "program": "dft", "known_error": "In our tests on 21 metals, its reflectance near 633 nm missed the measured one by 4 percentage points in the median, but by 19 to 28 in copper, TiN and AuAl₂, and in an earlier test by 38 in VN."}, "notes": ["The spectrum is that of independent particles, without local fields or spin–orbit coupling. The free electrons' damping isn't calculated, but taken as 0.1 eV. The transitions between bands are smeared by 0.1 eV, and their lifetimes, which would smooth peaks and dips, are left out.", "A reflectance is a flat surface's at normal incidence, and the colour is that of its mirror reflection in daylight. They and ε are means over polarisations. The film is free-standing and has that mean ε, and the sunlight is AM1.5G. The sphere is far smaller than the wavelength, and a value for a range is a mean over photon energy.", "The lowest plasmon is taken as the first energy at which ε₁ rises through zero with an ε₂ under 2, or under 5 if that zero is sharp."], "structure": {"cell": {"a": 3.973, "c": 12.167}, "sites": [["Ta", "1a", 0, 0, 0], ["Pd", "1c", 0.5, 0.5, 0], ["Pd", "2e", 0, 0.5, 0.5], ["Pd", "2h", 0.5, 0.5, 0.3239], ["Pd", "4i", 0, 0.5, 0.1546], ["Sb", "2g", 0, 0, 0.3379]], "relaxed_in": "r²SCAN", "starting_structure": "a calculated one from the Alexandria database"}, "values": {"unscreened_plasma_energy_of_free_electrons_eV": 3.21, "least_unscreened_plasma_energy_over_polarisations_eV": 2.45, "polarisation_of_plasmon_and_onset": "across c", "lowest_plasmon_eV": null, "interband_onset_eV": null, "reflectance_percent": {"450 nm": 54, "550 nm": 60, "633 nm": 62, "650 nm": 62}, "permittivity_at_633_nm": {"ε1": -1.8, "ε2": 32}, "interband_ε2": {"0.5 eV": 45, "0.75 eV": 42, "1 eV": 36, "1.25 eV": 30, "1.5 eV": 33, "2 eV": 31, "3 eV": 16, "5 eV": 7.5}, "plasmonic_quality_−ε1/ε2_at_633_nm": 0.06, "colour_CIELAB": {"L*": 82, "a*": 0, "b*": 6, "C*": 6}, "sunlight_absorbed_by_an_opaque_piece_percent": 41, "daylight_through_a_10_nm_film_percent": 17, "width_of_hyperbolic_range_eV": 0.0, "absorption_of_a_small_sphere_in_water_um2_per_um3": {"400 to 700 nm": 13, "700 to 1350 nm": 3.8}, "mean_interband_ε2_from_800_to_2500_nm": 37}, "ground_state": {"method": "r²SCAN", "program": "dft", "energy_above_hull_meV_per_atom": 52, "magnetic_order": "none"}, "notes_on_the_results": {"notes": ["The free electrons' plasma energy is 3.21 eV (3.5 across c and 2.4 along c). The plasmon is given for light polarised across c, where the crystal conducts best. That polarisation's ε₁ first rises through zero at 0.83 eV, but with an ε₂ of 37 that is too damped to count as a plasmon. That polarisation has no plasmon up to 24 eV.", "For light polarised across c, the ε₂ of the transitions between bands is already over 1 at 0.3 eV, the lowest energy that is looked at, so no onset is given.", "At 633 nm, by axis, ε is −3.3 + 33i across c and 1.1 + 29i along c. Depending on the polarisation, it reflects 63% across c and 59% along c, a contrast of 4 points.", "The absorption of a small sphere of it in water has no strong, clear peak between 0.5 and 5 eV, but rises to 65 μm² per μm³ by 5 eV. The sphere's plasmon needs ε₁ near −3.5 and a small ε₂.", "From 0.43 eV to 0.83 eV, ε₁ is negative for one polarisation and positive for another, and that is the widest of several such stretches. But to count as hyperbolic it has to be larger in size than ε₂ in both, and no such range is 0.05 eV wide. Within that stretch it comes nearest at 0.56 eV, where ε is −17 + 47i across c and 17 + 49i along c."]}, "run_times": {"this_property": ["r²SCAN single point with independent-particle optics (12 atoms, 324 k-points, 162-point k-mesh for the optics, 213 bands, k·p interpolation between the k-points): 3.0 min on 4 vCPUs (Intel Xeon)."]}}